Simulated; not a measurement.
{"formula": "Rb2PdSe16", "space_group": "P-4b2", "property": "Bader charges", "method": {"name": "r²SCAN+rVV10, with Bader's analysis of the density", "program": "our DFT code", "known_error": "In our tests on over 100 crystals, our DFT code's and VASP's mean charges of an element differed by 0.01 e in the median, and by about 0.3 e at most, in perchlorates, where our DFT code's match a calculation with all the electrons."}, "notes": ["Sites are numbered by element in the order of the structure's list, and are given only where an element's atoms differ by 0.05 e or more.", "A Bader charge is not an oxidation state: in a salt it's usually smaller, and in an alloy it also counts how the atoms share the space.", "Our own script averages the atoms' charges, and gives any maximum of the density on a bond between two like atoms of a non-metal or metalloid to those atoms.", "The remaining notes are on the crystal's structure and ground state.", "The gap in r²SCAN+rVV10 is typically 20 to 30% too narrow, by our tests."], "structure": {"cell": {"a": 12.687, "c": 6.873}, "sites": [["Rb", "2a", 0, 0, 0], ["Rb", "2d", 0, 0.5, 0.5], ["Pd", "2b", 0, 0, 0.5], ["Se", "8i", 0.0346, 0.1886, 0.4667], ["Se", "8i", 0.0777, 0.6923, 0.09], ["Se", "8i", 0.0813, 0.3062, 0.9079], ["Se", "8i", 0.2016, 0.7875, 0.6316]], "relaxed_in": "r²SCAN+rVV10", "starting_structure": "a calculated one from the Materials Project"}, "values": {"mean_charges_e": {"Rb": 0.86, "Pd": 0.06, "Se": -0.11}, "charges_of_unlike_sites_e": {"Se1": -0.24, "Se2": -0.1, "Se3": -0.04, "Se4": -0.07}, "mean_basin_volumes_Å3": {"Rb": 31.6, "Pd": 21.5, "Se": 29.3}}, "ground_state": {"method": "r²SCAN+rVV10", "program": "our DFT code", "energy_above_hull_meV_per_atom": 0, "magnetic_order": "none"}, "run_times": {"this_property": ["Our DFT code, r²SCAN+rVV10 single point with Bader charges (38 atoms, 54 k-points): 87 s on 16 vCPUs (Intel Xeon)."]}}